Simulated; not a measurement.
{"formula": "Sr2CaPd4Sb3", "space_group": "P-4m2", "property": "surface energy and work function", "of": {"face": "(1 1 2)", "termination": "Sb, with Pd at 0.11 Å beneath it as cut"}, "method": {"name": "r²SCAN on a slab", "program": "dft", "known_error": "In our r²SCAN tests, work functions were 0.2 eV too low on average and up to 0.7 (37 faces of 16 crystals), and five elements' mean surface energies within 21% of measurement; compounds' are untested."}, "notes": ["The surface stress is rough: in our test on one face of a metal, it went from 0.8 to 1.9 N/m with the mesh and the thickness.", "The cut breaks 9.4 Sr–Pd (3.43 to 3.58 Å), 7.1 Pd–Sb (2.70 to 2.81 Å), 7.1 Sr–Sb (3.46 to 3.84 Å), 2.4 Ca–Pd (2.81 Å), 2.4 Ca–Sb (3.27 Å), 2.4 Pd–Pd (3.27 Å) and 2.4 Sr–Ca (3.84 Å) bonds per nm², for the two new faces together.", "The slab is bare and stoichiometric. A learned potential (PET-OMat) chose its cut and starting positions, from which r²SCAN relaxed it. A reconstruction may have been missed, and no other thickness was tried.", "The values leave out spin–orbit coupling."], "structure": {"cell": {"a": 4.623, "c": 11.198}, "sites": [["Sr", "2g", 0, 0.5, 0.2736], ["Ca", "1a", 0, 0, 0], ["Pd", "1c", 0.5, 0.5, 0.5], ["Pd", "1d", 0, 0, 0.5], ["Pd", "2g", 0, 0.5, 0.8572], ["Sb", "1b", 0.5, 0.5, 0], ["Sb", "2g", 0, 0.5, 0.6243]], "relaxed_in": "r²SCAN", "starting_structure": "a calculated one from the Alexandria database", "slab": {"atoms": 40, "thickness_A": 11.3, "surface_cell": {"a": 6.54, "b": 12.97, "gamma": 90.0}}}, "values": {"surface_energy_J_per_m2": 0.69, "work_function_eV": 3.64, "tensile_surface_stress_averaged_over_directions_N_per_m": 0.4, "outer_atoms_move_out_from_slab_middle_A": {"Sb": 0.13}}, "ground_state": {"method": "r²SCAN", "program": "dft", "energy_above_hull_meV_per_atom": 47, "magnetic_order": "none"}, "run_times": {"this_property": ["The learned potential PET-OMat, first guess at the structure, which DFT may not use (10 atoms): 11 s on 4 vCPUs (AMD EPYC).", "The learned potential PET-OMat, screening and relaxations of candidate slabs, 3 runs (at most 112 atoms): from 25 s (1 face) to 7.1 min (13 faces) on 16 vCPUs (AMD EPYC), summing to 8.0 min.", "r²SCAN relaxation in a fixed cell, 4 runs (cell with vacuum): from 11 s (10 atoms, 64 k-points, 5 steps) to 3.6 min (40 atoms, 18 k-points, 6 steps) on 16 vCPUs, summing to 6.1 min.", "r²SCAN single point, 7 runs: from 28 s (10 atoms, 864 k-points) to 1.8 min (40 atoms, 45 k-points, cell with vacuum) on 16 vCPUs, summing to 8.2 min.", "r²SCAN single point (10 atoms, 144 k-points, cell with vacuum): 37 s on 4 vCPUs (AMD EPYC).", "Together these used 6.0 vCPU-hours.", "These runs were for 4 cuts of its faces together."]}}